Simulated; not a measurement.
{"formula": "BaMgZn2F8", "space_group": "P-1", "property": "infrared spectrum", "method": {"name": "r²SCAN, from the harmonic vibrations at Γ and the Born charges", "program": "dft", "known_error": "In our tests of r²SCAN on 200 measured infrared and Raman lines of 41 crystals, half of the frequencies were within 1.6% and nine in ten within 7%, soft ones worst, but no intensity was compared with a measurement."}, "notes": ["By symmetry, the optical modes are 15Ag, seen in Raman spectra alone; and 18Au, seen in infrared spectra alone.", "Only a few kinds of bond are examined in naming a mode's motion, so it may also stretch others.", "The lines are at their harmonic, transverse frequencies. Stability away from Γ wasn't calculated. Intensities are areas, averaged over directions and for a mole of the formula as it's written. A relative one has the largest as 100, and is null where symmetry forbids the line. Only the main shares of the kinetic energy are given.", "The remaining notes are on the crystal's structure and ground state.", "The gap of a halide in r²SCAN is typically 25 to 35% too narrow, by our tests."], "caution": "Some of these results are doubtful; see the notes after them.", "structure": {"cell": {"a": 4.52, "b": 4.879, "c": 7.727, "alpha": 94.3, "beta": 92.53, "gamma": 93.65}, "sites": [["Ba", "1a", 0, 0, 0], ["Mg", "1b", 0, 0, 0.5], ["Zn", "2i", 0.4742, 0.5419, 0.6881], ["F", "2i", 0.1463, 0.2304, 0.3188], ["F", "2i", 0.1914, 0.2309, 0.7086], ["F", "2i", 0.3257, 0.7304, 0.4844], ["F", "2i", 0.4443, 0.7246, 0.9149]], "relaxed_in": "r²SCAN", "starting_structure": "a calculated one from the Alexandria database"}, "values": {"infrared_active_lines": 18, "strongest_line_cm-1": 408, "its_intensity_km_per_mol": 520, "total_intensity_km_per_mol": 2706, "highest_polar_longitudinal_frequency_cm-1": 554, "lines": [{"frequency_cm-1": 64, "symmetry": "Au", "relative_intensity": 2, "raman_active": false, "kinetic_energy": "Ba 45%, F 35%"}, {"frequency_cm-1": 79, "symmetry": "Au", "relative_intensity": 12, "raman_active": false, "kinetic_energy": "Ba 63%, F 24%"}, {"frequency_cm-1": 102, "symmetry": "Ag", "relative_intensity": null, "raman_active": true, "kinetic_energy": "Zn 69%, F 31%"}, {"frequency_cm-1": 103, "symmetry": "Ag", "relative_intensity": null, "raman_active": true, "kinetic_energy": "F 73%, Zn 27%"}, {"frequency_cm-1": 118, "symmetry": "Au", "relative_intensity": 8, "raman_active": false, "kinetic_energy": "F 76%, Ba 17%"}, {"frequency_cm-1": 127, "symmetry": "Au", "relative_intensity": 9, "raman_active": false, "kinetic_energy": "Ba 44%, F 35%, Zn 20%"}, {"frequency_cm-1": 137, "symmetry": "Ag", "relative_intensity": null, "raman_active": true, "kinetic_energy": "Zn 62%, F 38%"}, {"frequency_cm-1": 151, "symmetry": "Au", "relative_intensity": 37, "raman_active": false, "kinetic_energy": "F 53%, Zn 36%"}, {"frequency_cm-1": 162, "symmetry": "Ag", "relative_intensity": null, "raman_active": true, "kinetic_energy": "F 80%, Zn 20%"}, {"frequency_cm-1": 175, "symmetry": "Ag", "relative_intensity": null, "raman_active": true, "kinetic_energy": "F 58%, Zn 42%"}, {"frequency_cm-1": 184, "symmetry": "Au", "relative_intensity": 16, "raman_active": false, "kinetic_energy": "F 73%"}, {"frequency_cm-1": 191, "symmetry": "Au", "relative_intensity": 41, "raman_active": false, "kinetic_energy": "F 79%"}, {"frequency_cm-1": 198, "symmetry": "Ag", "relative_intensity": null, "raman_active": true, "kinetic_energy": "F 93%"}, {"frequency_cm-1": 208, "symmetry": "Au", "relative_intensity": 29, "raman_active": false, "kinetic_energy": "F 79%"}, {"frequency_cm-1": 227, "symmetry": "Au", "relative_intensity": 40, "raman_active": false, "kinetic_energy": "F 70%, Zn 20%"}, {"frequency_cm-1": 255, "symmetry": "Ag", "relative_intensity": null, "raman_active": true, "kinetic_energy": "F 89%"}, {"frequency_cm-1": 260, "symmetry": "Ag", "relative_intensity": null, "raman_active": true, "kinetic_energy": "F 94%"}, {"frequency_cm-1": 269, "symmetry": "Au", "relative_intensity": 9, "raman_active": false, "kinetic_energy": "F 54%, Mg 34%"}, {"frequency_cm-1": 274, "symmetry": "Ag", "relative_intensity": null, "raman_active": true, "kinetic_energy": "F 100%"}, {"frequency_cm-1": 291, "symmetry": "Au", "relative_intensity": 11, "raman_active": false, "kinetic_energy": "F 48%, Mg 42%"}, {"frequency_cm-1": 294, "symmetry": "Ag", "relative_intensity": null, "raman_active": true, "kinetic_energy": "F 97%"}, {"frequency_cm-1": 334, "symmetry": "Ag", "relative_intensity": null, "raman_active": true, "kinetic_energy": "F 95%"}, {"frequency_cm-1": 336, "symmetry": "Au", "relative_intensity": 10, "raman_active": false, "kinetic_energy": "F 62%, Mg 32%", "motion": "stretches Mg–F"}, {"frequency_cm-1": 356, "symmetry": "Au", "relative_intensity": 56, "raman_active": false, "kinetic_energy": "F 55%, Mg 32%", "motion": "stretches Mg–F and Zn–F"}, {"frequency_cm-1": 363, "symmetry": "Ag", "relative_intensity": null, "raman_active": true, "kinetic_energy": "F 97%", "motion": "stretches Zn–F"}, {"frequency_cm-1": 378, "symmetry": "Au", "relative_intensity": 9, "raman_active": false, "kinetic_energy": "F 66%, Mg 31%"}, {"frequency_cm-1": 388, "symmetry": "Au", "relative_intensity": 27, "raman_active": false, "kinetic_energy": "F 75%", "motion": "stretches Zn–F"}, {"frequency_cm-1": 408, "symmetry": "Au", "relative_intensity": 100, "raman_active": false, "kinetic_energy": "F 62%, Zn 19%, Mg 18%", "motion": "stretches Zn–F"}, {"frequency_cm-1": 420, "symmetry": "Ag", "relative_intensity": null, "raman_active": true, "kinetic_energy": "F 82%, Zn 18%", "motion": "stretches Zn–F"}, {"frequency_cm-1": 444, "symmetry": "Au", "relative_intensity": 84, "raman_active": false, "kinetic_energy": "F 79%", "motion": "stretches Zn–F and Mg–F"}, {"frequency_cm-1": 464, "symmetry": "Ag", "relative_intensity": null, "raman_active": true, "kinetic_energy": "F 76%, Zn 24%", "motion": "stretches Zn–F"}, {"frequency_cm-1": 498, "symmetry": "Ag", "relative_intensity": null, "raman_active": true, "kinetic_energy": "F 99%", "motion": "stretches Zn–F"}, {"frequency_cm-1": 508, "symmetry": "Au", "relative_intensity": 21, "raman_active": false, "kinetic_energy": "F 71%, Mg 28%", "motion": "stretches Mg–F"}]}, "ground_state": {"method": "r²SCAN", "program": "dft", "energy_above_hull_meV_per_atom": 97, "magnetic_order": "none"}, "notes_on_the_results": {"notes": ["The second strongest line, at 444 cm⁻¹, is 84% as strong as the strongest, so a small error could make them change places.", "The Born charges, as means over directions and each element's atoms, are 2.62 for Ba, 2.10 for Mg, 2.10 for Zn and −1.12 for F. A line's dipole needn't follow from the mean Born charges, since their principal values run from −1.50 to −0.74 for F."]}, "run_times": {"this_property": ["r²SCAN DFPT Γ-point phonons, permittivity and Born charges with their ground state (12 atoms, 60 k-points, further k-points of its own for the field's response): 48 s on 16 vCPUs (Intel Xeon)."]}}